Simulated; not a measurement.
{"formula": "Ni5Zn2AlB2", "space_group": "P4/mbm", "property": "orbital make-up of the electronic states", "method": {"name": "r²SCAN, with Löwdin's projections of the states", "program": "our DFT code", "known_error": "In our tests on 61 crystals, our DFT code and VASP agreed within 0.05 eV on a centre and 1 point on a share nine times in ten, but another choice of orbitals often changes a share by 10 to 60% of itself, and typically moves a centre by 0.1 eV, or by 0.3 for an early metal's d and 0.7 for a metal's p."}, "notes": ["Our DFT code projects the states on free atoms' orbitals, made orthogonal by Löwdin's method, and our own script averages over energy, so counts and shares are approximate.", "A shell's centre is the mean energy of the middle 80% of its filled states, over all its element's atoms, and its marks are the means around their 10% and 90% points. Its count includes its share of the bonds, so a formally empty shell has one too.", "In our tests against measurement (in arXiv:1505.05245 and arXiv:2007.11150), r²SCAN put the d states of Zn and Cd 1.6 to 3.2 eV too high.", "Energies are from the Fermi level, and states are counted down to −12 eV, or −17 for Zn 3d, Al 3p and B 2p. A shell may have gaps between its marks, so its centre is a mean and needn't be a level. Weight in a distant band can pull a mark far out, and the centre too.", "Densities of states are of both spins, and are converged to about 5%, except beside narrow peaks and in dips. Those at the Fermi level are averaged over about 0.1 eV, so beside a steep edge they take in its tail.", "The rest of the states lies in shells that aren't named, such as most elements' outer s, or in no orbital, as between the atoms. Most metals' empty p shells aren't projected on, so their neighbours' counts and shares take in part of that weight."], "structure": {"cell": {"a": 8.636, "c": 2.794}, "sites": [["Ni", "2c", 0, 0.5, 0.5], ["Ni", "8j", 0.0666, 0.2217, 0.5], ["Zn", "4g", 0.1794, 0.6794, 0], ["Al", "2a", 0, 0, 0], ["B", "4g", 0.3771, 0.8771, 0]], "relaxed_in": "r²SCAN", "starting_structure": "a calculated one from the Alexandria database"}, "values": {"filled_shells": {"Ni 3d": {"electrons_per_atom": 8.9, "centre_eV": -2.53, "lower_mark_eV": -4.7, "upper_mark_eV": -1.2}, "Zn 3d": {"electrons_per_atom": 10.0, "centre_eV": -7.64, "lower_mark_eV": -8.1, "upper_mark_eV": -6.9}, "Al 3p": {"electrons_per_atom": 2.7, "centre_eV": -4.19, "lower_mark_eV": -8.2, "upper_mark_eV": -1.0}, "B 2p": {"electrons_per_atom": 2.9, "centre_eV": -5.08, "lower_mark_eV": -8.3, "upper_mark_eV": -1.6}}, "states_at_the_fermi_level_per_eV_per_atom": 0.47, "mean_states_per_eV_per_atom_in_ranges_from_the_fermi_level": {"−1.5 to 0 eV": 0.52, "−0.3 to 0 eV": 0.5, "0 to 0.3 eV": 0.41, "0 to 1.5 eV": 0.29}, "shares_at_the_fermi_level_percent": {"Ni 3d": 60, "B 2p": 16, "Al 3p": 6, "the rest": 19}, "states_at_the_fermi_level_per_eV_per_atom_of_its_element": {"Ni 3d": 0.56, "Zn 3d": 0.011, "Al 3p": 0.26, "B 2p": 0.36}}, "ground_state": {"method": "r²SCAN", "program": "our DFT code", "energy_above_hull_meV_per_atom": 72, "magnetic_order": "none"}, "notes_on_the_results": {"notes": ["Within 1.5 eV of the Fermi level the density of states, per eV and atom and averaged over about 0.1 eV, is highest (1.74) at the lower end of that range. Within 1.5 eV of the Fermi level it is lowest (0.19) at the upper end of that range."]}, "run_times": {"this_property": ["Our DFT code, r²SCAN single point with density of states (20 atoms, 208 k-points, 1,472-point k-mesh for the density of states): 63 s on 16 vCPUs (Intel Xeon)."]}}